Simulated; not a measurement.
{"formula": "C14H10BrMnN2O3S", "space_group": "P-1", "property": "relaxed structure and formation energy", "method": {"name": "r²SCAN+rVV10", "program": "dft", "known_error": "On molecular and organic crystals with hydrogen in our tests, none with a Hubbard U, it put 14 formation energies 0.1 eV per atom below their measured enthalpies, and made volumes 5% too small, on average. Its competing phases and elements may have used any of our builds. Put on one zero, their energies agreed within 0.13 meV per atom in nine of ten, but about one magnetic run in fifty ended in another state."}, "notes": ["DFT took every step of the relaxation. No distortion of lower symmetry was looked for, except any that an order of spins or orbitals brings, so the crystal may be unstable against one.", "The hull is built from a list of measured and predicted phases of these elements, in the same method. Most of those were relaxed by a learned potential and then loosely by DFT, which in a few left the potential's cell as it was.", "In our tests the cohesive energies of 22 transition metals missed by 0.4 eV per atom on average, and a compound carries its elements' errors in proportion.", "The formation energy leaves out zero-point energy, which matters with so much hydrogen.", "The cohesive energy is relative to free atoms, and not to free molecules.", "An organic compound can lie far above the hull and still keep, since its bonds change only over high barriers.", "The groups are judged by their atoms' distances, and leave out bonds to metals.", "A label such as N1 counts that element's sites, in the structure's order.", "Our list of phases has no other structure of this formula, so none was compared.", "In a crystal of molecules, the gap in r²SCAN+rVV10 was typically 35 to 45% narrower than by G₀W₀ in our tests."], "structure": {"cell": {"a": 6.617, "b": 8.262, "c": 13.561, "alpha": 91.02, "beta": 97.67, "gamma": 94.37}, "sites": [["N", "2i", 0.0027, 0.3185, 0.2382], ["N", "2i", 0.3111, 0.6343, 0.6719], ["H", "2i", 0.0032, 0.8376, 0.0196], ["H", "2i", 0.0576, 0.3068, 0.8476], ["H", "2i", 0.1835, 0.8974, 0.128], ["H", "2i", 0.2216, 0.1668, 0.2047], ["H", "2i", 0.2405, 0.9453, 0.0064], ["H", "2i", 0.3057, 0.2696, 0.7804], ["H", "2i", 0.2925, 0.5245, 0.4143], ["H", "2i", 0.374, 0.3508, 0.0919], ["H", "2i", 0.4018, 0.7556, 0.3105], ["H", "2i", 0.4857, 0.2781, 0.4212], ["Mn", "2i", 0.1321, 0.8255, 0.665], ["C", "2i", 0.0076, 0.5776, 0.1612], ["C", "2i", 0.0323, 0.0152, 0.3292], ["C", "2i", 0.0109, 0.2671, 0.4436], ["C", "2i", 0.0746, 0.5363, 0.7782], ["C", "2i", 0.1595, 0.2829, 0.1902], ["C", "2i", 0.1644, 0.8565, 0.0503], ["C", "2i", 0.1719, 0.5411, 0.1124], ["C", "2i", 0.2515, 0.5097, 0.7277], ["C", "2i", 0.2457, 0.3873, 0.1267], ["C", "2i", 0.2728, 0.959, 0.592], ["C", "2i", 0.3533, 0.3687, 0.7355], ["C", "2i", 0.4211, 0.5185, 0.373], ["C", "2i", 0.4717, 0.6196, 0.6228], ["C", "2i", 0.4814, 0.646, 0.3157], ["O", "2i", 0.0933, 0.3306, 0.5161], ["O", "2i", 0.1338, 0.9079, 0.3265], ["O", "2i", 0.3509, 0.0553, 0.5463], ["S", "2i", 0.2919, 0.6746, 0.0372], ["Br", "2i", 0.3671, 0.9492, 0.8164]], "relaxed_in": "r²SCAN+rVV10", "before_relaxation": {"source": "a measured one from the Crystallography Open Database", "space_group": "P-1", "cell": {"a": 6.681, "b": 8.337, "c": 13.932, "alpha": 92.59, "beta": 97.51, "gamma": 93.05}, "sites": [["N", "2i", 0.0072, 0.3298, 0.2335], ["N", "2i", 0.2996, 0.6159, 0.6764], ["H", "2i", 0.0257, 0.8336, 0.027], ["H", "2i", 0.0426, 0.316, 0.8495], ["H", "2i", 0.192, 0.892, 0.1169], ["H", "2i", 0.222, 0.1901, 0.1995], ["H", "2i", 0.228, 0.933, 0.009], ["H", "2i", 0.3018, 0.2716, 0.7764], ["H", "2i", 0.3213, 0.5521, 0.4021], ["H", "2i", 0.3581, 0.357, 0.0931], ["H", "2i", 0.4232, 0.7612, 0.3112], ["H", "2i", 0.4972, 0.3227, 0.4097], ["Mn", "2i", 0.1263, 0.81, 0.6723], ["C", "2i", 0.013, 0.5823, 0.159], ["C", "2i", 0.0324, 0.0241, 0.3196], ["C", "2i", 0.0334, 0.2815, 0.4375], ["C", "2i", 0.0678, 0.5265, 0.7816], ["C", "2i", 0.1659, 0.2909, 0.1881], ["C", "2i", 0.1709, 0.8526, 0.0488], ["C", "2i", 0.1759, 0.541, 0.1122], ["C", "2i", 0.2445, 0.4936, 0.7308], ["C", "2i", 0.2504, 0.3908, 0.1259], ["C", "2i", 0.2611, 0.9299, 0.5948], ["C", "2i", 0.3439, 0.3543, 0.7374], ["C", "2i", 0.4341, 0.5426, 0.3676], ["C", "2i", 0.4607, 0.5937, 0.6286], ["C", "2i", 0.4927, 0.6646, 0.3138], ["O", "2i", 0.12, 0.3304, 0.5005], ["O", "2i", 0.1277, 0.9123, 0.3176], ["O", "2i", 0.3337, 0.0142, 0.5449], ["S", "2i", 0.2935, 0.6691, 0.0366], ["Br", "2i", 0.3611, 0.9341, 0.8161]]}}, "values": {"formation_energy_eV_per_atom": -0.229, "energy_above_hull_meV_per_atom": 267, "cohesive_energy_eV_per_atom": 5.15, "band_gap_eV": 2.25, "gap_is_direct": false, "least_direct_gap_eV": 2.27, "density_g_per_cm3": 1.91, "volume_Å3_per_atom": 11.44, "magnetic_order": "none", "covalent_groups_of_non_metals_per_formula_unit": {"C11H10N2S": 1, "CO": 3}, "dimensions_of_bonding": 0, "is_polar": false, "nearest_neighbours_Å": {"H–C": 1.08, "C–O": 1.15, "N–C": 1.34, "C–C": 1.38, "C–S": 1.73, "Mn–C": 1.77, "Mn–Br": 2.55}, "neighbours": {"N1 and N2": "2 C at 1.34 to 1.35 Å (118 to 119° apart) and 1 Mn at 2.03 to 2.04 Å", "H1, H2, H3, H4, H5, H6, H7, H8, H9 and H10": "1 C at 1.08 to 1.09 Å", "Mn": "3 C (1 at 1.77, 1 at 1.78 and 1 at 1.79 Å), 2 N at 2.03 and 2.04 Å and 1 Br at 2.55 Å [MnC₃N₂Br octahedron, uneven bonds, angles 79 to 100°]", "C1, C9, C11, C12 and C14": "1 H at 1.08 Å and 2 C at 1.38 to 1.40 Å (C–C–C 119 to 120°)", "C2, C3 and C10": "1 O at 1.15 Å and 1 Mn at 1.77 to 1.79 Å (O–C–Mn 174 to 178°)", "C4 and C8": "1 N at 1.35 Å and 2 C at 1.39 to 1.46 Å", "C5 and C13": "1 H at 1.08 Å, 1 N at 1.34 Å and 1 C at 1.38 to 1.39 Å (N–C–C 122 to 123°)", "C6": "3 H at 1.09 Å and 1 S at 1.80 Å", "C7": "2 C at 1.40 Å (117° apart) and 1 S at 1.73 Å", "O1, O2 and O3": "1 C at 1.15 Å", "S": "2 C at 1.73 and 1.80 Å (103° apart)", "Br": "1 Mn at 2.55 Å"}, "lowest_mixture_of_other_formulas": [{"formula": "C", "share_of_atoms": 0.414}, {"formula": "(NH4)4(CO3)(HCO3)2·H2O", "space_group": "Fmm2", "share_of_atoms": 0.289, "formation_energy_eV_per_atom": -0.915, "structure_is_from": "the Materials Project"}, {"formula": "NH4Br", "space_group": "P-43m", "share_of_atoms": 0.188, "formation_energy_eV_per_atom": -0.6, "structure_is_from": "the Materials Project"}, {"formula": "MnS", "space_group": "F-43m", "share_of_atoms": 0.062, "formation_energy_eV_per_atom": -1.103, "structure_is_from": "the Materials Project"}, {"formula": "H2O", "space_group": "R-3", "share_of_atoms": 0.047, "formation_energy_eV_per_atom": -1.067, "structure_is_from": "the Materials Project"}], "energy_above_that_mixture_meV_per_atom": 267}, "measured": ["Measured at 100 K: a = 6.681 Å, b = 8.337 Å, c = 13.932 Å, α = 92.59°, β = 97.51° and γ = 93.05° (Clark et al., Journal of the American Chemical Society, 2018; COD 4133400). The relaxed volume is 4.5% smaller. In the measured cell, the relaxed fractional coordinates put the farthest atom 0.42 Å from its measured place. One C atom's nearest O in the measured crystal lies at 1.04 Å, and in the relaxed one those two lie 1.16 Å apart. Either the calculation or the measurement may be at fault, since published coordinates are often much less sure than the cell."], "notes_on_the_results": {"notes": ["The strongest bonds, judged by their lengths, form separate MnC₁₄O₃N₂H₁₀SBr groups, and the shortest contact between those is H–O at 2.28 Å. Between atoms other than H it is O–O at 2.68 Å.", "Started from a learned potential's guess instead, DFT ends with 60 of the 64 atoms over 0.15 Å from the places that are given, by up to 1.23 Å for O, in a cell that is strained by up to 11%. That is 20 meV higher for all 64 atoms together.", "The formation energy is relative to N₂ molecules, H₂ molecules, antiferromagnetic δ-Mn (lower in r²SCAN+rVV10 than its usual form), graphite, O₂ molecules, orthorhombic S₈ and solid Br₂.", "The MnS in the mixture lies 13 meV per atom below its usual form, which is in space group Fm-3m (COD 9008675).", "No moments survive from a start with parallel spins.", "The band gap is indirect, from the zone-boundary point k = (−0.5, 0.5, 0.5) to the zone-boundary point k = (0.5, 0, −0.5). The least direct gap lies at the zone-boundary point k = (−0.5, 0.5, 0.5). Here k is in the reciprocal axes of the conventional cell."]}, "run_times": {"relaxation_and_ground_state": ["The learned potential PET-OMat, first guess at the structure, which DFT may not use (64 atoms): 35 s on 4 vCPUs (Intel Xeon).", "r²SCAN+rVV10 single point, 2 runs (64 atoms, spin-polarised): 42 s (18 k-points) and 46 s (12 k-points) on 16 vCPUs (Intel Xeon).", "r²SCAN+rVV10 relaxation, 6 runs (64 atoms): from 41 s (18 k-points, 2 steps) to 96 s (12 k-points, 15 steps) on 16 vCPUs (Intel Xeon), summing to 6.3 min.", "r²SCAN+rVV10 single point with band energies, 2 runs (64 atoms, 18 k-points): 34 s (bands at 39 k-points) and 46 s (bands at 64 k-points) on 16 vCPUs (Intel Xeon).", "Together these used 2.5 vCPU-hours."]}}